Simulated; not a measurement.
{"formula": "YbCoIn5", "space_group": "P4/mmm", "property": "orbital make-up of the electronic states", "method": {"name": "r²SCAN, with Löwdin's projections of the states", "program": "our DFT code", "known_error": "In our tests on 61 crystals, our DFT code and VASP agreed within 0.05 eV on a centre and 1 point on a share nine times in ten, but another choice of orbitals often changes a share by 10 to 60% of itself, and typically moves a centre by 0.1 eV, or by 0.3 for an early metal's d and 0.7 for a metal's p."}, "notes": ["Our DFT code projects the states on free atoms' orbitals, made orthogonal by Löwdin's method, and our own script averages over energy, so counts and shares are approximate.", "A shell's centre is the mean energy of the middle 80% of its filled states, over all its element's atoms, and its marks are the means around their 10% and 90% points. Its count includes its share of the bonds, so a formally empty shell has one too.", "Energies are from the Fermi level, and states are counted down to −12 eV, or −17 for Yb 5d, In 5s and In 5p. A shell may have gaps between its marks, so its centre is a mean and needn't be a level. Weight in a distant band can pull a mark far out, and the centre too.", "Densities of states are of both spins, and are converged to about 5%, except beside narrow peaks and in dips. Those at the Fermi level are averaged over about 0.1 eV, so beside a steep edge they take in its tail.", "The rest of the states lies in shells that aren't named, such as most elements' outer s, or in no orbital, as between the atoms. Most metals' empty p shells aren't projected on, so their neighbours' counts and shares take in part of that weight.", "The d shell of Yb is wide enough to take in part of the neighbours' states, so its weight in the filled states and at the Fermi level can be too high.", "These states are calculated without spin–orbit coupling, which would split In 5p and Yb 4f.", "The remaining notes are on the crystal's structure and ground state.", "r²SCAN binds trivalent Yb too weakly, by about 0.6 eV for each Yb atom beyond its usual error, and divalent YbCl₂ by 0.4, in our tests against measurement. It also puts Yb's filled 4f levels too high, which narrows the gap of a compound of divalent Yb or closes it."], "caution": "The crystal's structure or ground state is in some doubt; see the notes after the results.", "structure": {"cell": {"a": 4.561, "c": 7.413}, "sites": [["Yb", "1a", 0, 0, 0], ["Co", "1b", 0, 0, 0.5], ["In", "1c", 0.5, 0.5, 0], ["In", "4i", 0, 0.5, 0.3044]], "relaxed_in": "r²SCAN", "starting_structure": "a measured one from the Crystallography Open Database"}, "values": {"filled_shells": {"Yb 5d": {"electrons_per_atom": 2.3, "centre_eV": -3.1, "lower_mark_eV": -7.4, "upper_mark_eV": -0.6}, "Yb 4f": {"electrons_per_atom": 13.7, "centre_eV": -0.47, "lower_mark_eV": -0.6, "upper_mark_eV": -0.4}, "Co 3d": {"electrons_per_atom": 8.0, "centre_eV": -1.53, "lower_mark_eV": -2.8, "upper_mark_eV": -0.5}, "In 5s": {"electrons_per_atom": 1.0, "centre_eV": -5.66, "lower_mark_eV": -8.7, "upper_mark_eV": -2.2}, "In 5p": {"electrons_per_atom": 2.0, "centre_eV": -3.23, "lower_mark_eV": -7.5, "upper_mark_eV": -0.7}}, "states_at_the_fermi_level_per_eV_per_atom": 0.35, "mean_states_per_eV_per_atom_in_ranges_from_the_fermi_level": {"−1.5 to 0 eV": 2.04, "−0.3 to 0 eV": 0.63, "0 to 0.3 eV": 0.36, "0 to 1.5 eV": 0.43}, "shares_at_the_fermi_level_percent": {"In 5p": 35, "Co 3d": 29, "Yb 4f": 18, "Yb 5d": 11, "In 5s": 5, "the rest": 3}, "states_at_the_fermi_level_per_eV_per_atom_of_its_element": {"Yb 5d": 0.27, "Yb 4f": 0.43, "Co 3d": 0.7, "In 5s": 0.026, "In 5p": 0.17}}, "ground_state": {"method": "r²SCAN", "program": "our DFT code", "energy_above_hull_meV_per_atom": 0, "magnetic_order": "antiferromagnetic"}, "notes_on_the_results": {"notes": ["Within 1.5 eV of the Fermi level the density of states, per eV and atom and averaged over about 0.1 eV, is highest (8.58) at −0.45 eV. It stays above half of that from −0.58 to −0.38 eV. Within 1.5 eV of the Fermi level it is lowest (0.33) at +0.05 eV.", "The remaining notes are on the crystal's structure and ground state.", "Only some starts reach its moments, and DFT often gives such a metal moments that the real one lacks, so this one's may not be real.", "Spin–orbit coupling takes the ground state's density of states at the Fermi level from 0.35 to 0.50 per eV per atom."]}, "run_times": {"this_property": ["Our DFT code, r²SCAN single point with density of states (14 atoms, 180 k-points, 900-point k-mesh for the density of states, spin-polarised): 38 s on 16 vCPUs (AMD EPYC)."]}}